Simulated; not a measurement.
{"title": "Later ligand exchange, on hydroxylated α-Al₂O₃(0001), with 15.3 bridging OH per nm²: first W(NtBu)₂(NMe₂)₂ binds at O–H and loses NMe₂ as HNMe₂; and in this step the grafted group loses NMe₂ as HNMe₂ to another O–H", "sort": "later ligand exchange", "process": "Steps of this sort occur in a precursor's half-cycle of atomic layer deposition. These molecules and this surface are one of many combinations that were calculated for comparison, and need not be a working process.", "equation": "O–H* + O–W(NtBu)₂(NMe₂)* → (O)₂W(NtBu)₂* + HNMe₂", "notation": "A star marks what is bound to the surface. The atoms before a grafted atom count the surface's hydrogens that its ligands have taken, and it may be bonded to more. NtBu is tert-butylimido and NMe₂ is dimethylamido.", "surface": "hydroxylated α-Al₂O₃(0001), with 15.3 bridging OH per nm², carrying the product of O–H* + W(NtBu)₂(NMe₂)₂ → O–W(NtBu)₂(NMe₂)* + HNMe₂. Its W atom is bonded to one O and two OH of the face's own", "molecules": ["W(NtBu)₂(NMe₂)₂, bis(tert-butylimido)bis(dimethylamido)tungsten (BTBMW)", "HNMe₂, dimethylamine"], "series": [{"series": "on several surfaces: first W(NtBu)₂(NMe₂)₂ binds at X–H and loses NMe₂ as HNMe₂; and in this step the grafted group loses NMe₂ as HNMe₂ to another X–H", "what_changes": "the surface", "here": "hydroxylated α-Al₂O₃(0001), with 15.3 bridging OH per nm²"}, {"series": "on hydroxylated α-Al₂O₃(0001), with 15.3 bridging OH per nm²: W(NtBu)₂(NMe₂)₂ loses one NMe₂ after another, the first as it arrives from the gas", "what_changes": "the number of ligands already lost", "here": 1}], "method": {"slab": "The slab was cut from the bulk crystal, with 4 Al–O₃–Al layers, of which the lowest is held. Each outer Al was replaced by three H. Its back is bare and relaxed. The cell has r²SCAN+rVV10's own lattice constants. For this record DFT relaxed all but the 35 held atoms of the slab's 191 (Al₄₉WC₁₀H₄₄N₃O₈₄), in a periodic cell of 12.58 by 12.58 Å at 120° (1.37 nm²) that is 25 Å high. Any DFT that went into making the slab beforehand, as for its lattice constants, was done in our DFT code, another plane-wave PAW code.", "dft": "Plane-wave PAW DFT in VASP 6.6.1, with a cutoff of 500 eV, the Γ point alone, Gaussian smearing of 0.01 eV and a dipole correction. Each gas is one molecule in a box, at the same cutoff. The PAW datasets are VASP's Al, C_GW_new, H_GW, N_GW_new, O_GW_new and W_sv_GW, whose projectors are applied in real space on slabs. Structures were converged on r²SCAN+rVV10's own forces, to 0.03 eV/Å unless a doubt says otherwise, by our optimiser, in which a learned potential only chooses the next point. Each energy is then a single point from a fresh start, with its total moment held at a whole number. Where a closed shell on a slab had orbitals that polarise easily, or a narrow gap, a start with opposed moments was tried too, and a triplet if that won, if the gap was narrow or, in r²SCAN+rVV10, if one atom had filled and empty levels close together. A molecule with a small gap was tried at other total moments. Other methods began from r²SCAN+rVV10's moments, and on a slab kept an open shell's total. The lowest state is given, and that search can miss a lower one. The values in HSE06-D3(BJ), rev-vdW-DF2 and RPBE are such single points on r²SCAN+rVV10's structures, and not those methods' own minima or saddles. RPBE has no dispersion term, so can put a state that dispersion binds, as it does a large adsorbed molecule, far too high. Short launches in RPBE start each run, seed its spins, and print the charges of r²SCAN+rVV10's orbitals, which they then hold still. Their energies and forces, of which VASP can warn, aren't used.", "search": "Paths were searched with the potential PET-MAD (PET-MAD-S 1.6, learned from r²SCAN without spin), with D3(BJ) added. From 10 choices of reacting atoms it relaxed 211 poses with the bonds half made, tried to climb from 32 of them to saddles, and drove the bonds from 20 other starts, and found 48 paths, repeats included. The choices were of these sorts: at an OH bonded to two Al and one W, with that group's own hydrogen; at an OH bonded to two Al, with that group's own hydrogen; at an OH bonded to two Al and one W, with the proton of a neighbour, an OH bonded to two Al; at an OH bonded to two Al, with the proton of a neighbour, an OH bonded to two Al; at an OH bonded to two Al and one W, with the proton of a neighbour, an OH bonded to two Al and one W. A second learned potential made 172 further searches for saddles. 5 of the lowest paths were then tried in DFT. The record gives one that runs downhill from the gas if there is one, and otherwise the lowest, preferring those without side reactions. Each saddle has a negative curvature in DFT, and was followed down on both sides. A lower path, or another reaction altogether, may exist.", "zero_point_terms": "They are harmonic, from the vibrations of 13 atoms at and around the reacting bonds, with all the others held. Each is for r²SCAN+rVV10's own states, and needn't suit a method whose value is between others. None is given for a value whose free molecule isn't wholly among those atoms. DFT's are from central differences of 0.03 Å, which soften the turning of an X–H, so that a free H₂'s or HF's reads up to about 200i cm⁻¹. "}, "known_errors": ["This sort of step missed our check against measurements. Against 4 measured apparent activation energies, of silanes with silica's OH and of water with Al–CH₃, with zero-point terms added, r²SCAN+rVV10 was off by 0.27 eV on average (31% of their mean size), and too low in 2. On the same structures the error was 0.26 eV (30%) in HSE06-D3(BJ), 0.28 eV (33%) in rev-vdW-DF2, 0.48 eV (56%) in RPBE. Of 5 differences over 0.3 eV between those cases, r²SCAN+rVV10 had the right sign in 3, and was off by 0.45 eV (55%) on average. One reference was measured in supercritical CO₂, and one is our slope through two measured rates. No barrier of a metal precursor, or on a nitride, was checked. As a rough test of energies, one molecule's ligand exchanges in r²SCAN+rVV10 released this share of a whole cycle's measured heat, which includes the film's condensation: 72% for Al₂O₃. These checks, and any counts of repeated searches, are from calculations in our DFT code, another code. On our DFT code's structures for 81 cases, VASP's barriers and energies differed from that code's by a mean 0.016 eV in r²SCAN+rVV10 (1.4% of their mean size), by 0.009 eV or less in HSE06-D3(BJ) and RPBE (under 1%), and by 0.031 eV in rev-vdW-DF2 (3%). In the 38 quickest of 64 cases that were repeated whole, r²SCAN+rVV10's values differed by a median 0.013 eV (1%). But three of those searches ended with another path or site, and had values up to fourfold, or 1.5 eV, apart.", "In 97 random steps of this kind, searched with one potential, a second search with twice the tries found a path more than 0.1 eV lower, or one with no barrier, in 16, where barriers averaged 0.9 eV. Three slower ones hadn't ended, and neither search can find a mechanism that wasn't among its routes.", "In our DFT code, a finer k-mesh moved barriers and reaction energies by under 0.01 eV on average (under 1%), and by 0.17 eV at most.", "Energies are electronic ones, extrapolated to no smearing, with no zero-point, thermal or entropy terms and no spin–orbit coupling. They hold for this slab and coverage, and the slab's size wasn't varied for this case."], "doubts": ["Some of these results are doubtful; see the notes after them."], "reacting_bonds": {"site_and_mechanism": "at an OH bonded to two Al and one W, with the proton of a neighbour, an OH bonded to two Al", "bonds_to_form": ["H134–N184"], "bonds_to_break": ["O113–H134"], "bonds_free_to_break_or_stay": ["W154–N184"]}, "outcome": "One saddle was found on the path. The path's largest rise is from the path's end to the products apart.", "values": [{"quantity": "barrier", "definition": "The energy of the saddle less that of the surface before the step.", "eV": {"r²SCAN+rVV10": 0.09, "HSE06-D3(BJ)": 0.12, "rev-vdW-DF2": 0.05, "RPBE": 0.19}, "agreement": "The slab's 3 methods with dispersion span 0.07 eV.", "zero_point_term_to_add_eV": {"r²SCAN+rVV10": -0.11}}, {"quantity": "reverse barrier", "definition": "The energy of the saddle less that of the path's end.", "eV": {"r²SCAN+rVV10": 0.11, "HSE06-D3(BJ)": 0.12, "rev-vdW-DF2": 0.14, "RPBE": 0.15}, "agreement": "The slab's 3 methods with dispersion span 0.03 eV, or 27% of r²SCAN+rVV10's value.", "zero_point_term_to_add_eV": {"r²SCAN+rVV10": -0.13}}, {"quantity": "largest rise", "definition": "Each method's own largest rise from one state to a later one, between the reactants and the products, among the states that it calculated. In r²SCAN+rVV10 it's from the path's end to the products apart.", "eV": {"r²SCAN+rVV10": 1.7, "HSE06-D3(BJ)": 1.49, "rev-vdW-DF2": 1.65, "RPBE": 0.27}, "agreement": "The slab's 3 methods with dispersion span 0.21 eV, or 12% of r²SCAN+rVV10's value."}, {"quantity": "reaction energy", "definition": "The energy of the products apart less that of the surface before the step. It's negative where the step releases energy. The surface after was relaxed from this path's end, and may not be in its lowest form.", "eV": {"r²SCAN+rVV10": 1.69, "HSE06-D3(BJ)": 1.49, "rev-vdW-DF2": 1.56, "RPBE": 0.27}, "agreement": "The slab's 3 methods with dispersion agree on the sign, and span 0.20 eV, or 12% of r²SCAN+rVV10's value. RPBE, without dispersion, has the same sign as r²SCAN+rVV10."}, {"quantity": "reaction energy to the lowest product found", "definition": "The same equation's energy, to the lowest product of a separate search over sites and conformers, which a learned potential proposed and DFT relaxed. No path to that product was calculated. This case's series take this value. Its route or site, before it relaxed: at an OH bonded to two Al, with that group's own hydrogen. In it O133 is bonded to Al107, W154 and Al105; W154 is bonded to N173, N159, O114 and O133.", "eV": {"r²SCAN+rVV10": 0.91, "HSE06-D3(BJ)": 0.74, "rev-vdW-DF2": 0.83, "RPBE": -0.35}, "agreement": "The slab's 3 methods with dispersion agree on the sign, and span 0.17 eV, or 19% of r²SCAN+rVV10's value. RPBE, without dispersion, has the opposite sign to r²SCAN+rVV10."}, {"quantity": "reaction energy before anything leaves", "definition": "The energy of the path's end less that of the surface before the step.", "eV": {"r²SCAN+rVV10": -0.02, "HSE06-D3(BJ)": 0.01, "rev-vdW-DF2": -0.09, "RPBE": 0.04}, "agreement": "The slab's 3 methods with dispersion lie on both sides of zero, and span 0.10 eV.", "zero_point_term_to_add_eV": {"r²SCAN+rVV10": 0.02}}, {"quantity": "desorption energy of what leaves", "definition": "The energy of the products apart less that of the path's end. It includes the surface's relaxation afterwards, and no barrier to it was searched for.", "eV": {"r²SCAN+rVV10": 1.7, "HSE06-D3(BJ)": 1.48, "rev-vdW-DF2": 1.65, "RPBE": 0.23}, "agreement": "The slab's 3 methods with dispersion agree on the sign, and span 0.22 eV, or 13% of r²SCAN+rVV10's value. RPBE, without dispersion, has the same sign as r²SCAN+rVV10."}], "notes": ["No rate is given, since the barrier or the vibrations that were calculated don't support one.", "HSE06-D3(BJ)'s exact exchange is on VASP's coarser grid (PRECFOCK = Fast). "], "states": {"about": "All of these are r²SCAN+rVV10's, unless a key names another method. An atom's number is its place in the cell, and a bonded neighbour is any atom within about 1.3 times the sum of the covalent radii, which at a saddle can be a mere contact. Energies count from the surface before the step, with any arriving gas far away. An imaginary wavenumber is from DFT's curvature along a direction that the optimiser's model gave, so its size is roughly a lower limit. Stiff vibrations are the harmonic ones above 1300 cm⁻¹, of the atoms around the reacting bonds alone. A slab's gap and edges are those of the whole thin slab at its k-points, surface states and underside included, so they aren't the material's own. Where a molecule has no bound empty level, its LUMO is a state of its box. The dipole is the whole cell's, and is positive where its positive end is on top. Bader's charges are from VASP's smooth valence density, in basins that critic2 found, and in tests lay up to 0.23 e from those of our DFT code (about 6% of Si's, and 10% of H's). ", "in_order": [{"state": "the surface before the step", "is": "a minimum", "energy_eV": 0.0, "lengths_Å": {"H134–N184": 2.59, "O113–H134": 0.96, "W154–N184": 2.02}, "stiff_vibrations_per_cm": [3775], "bonded_neighbours_Å": {"O113": "H134 0.96, Al109 1.85, Al99 2.00", "H134": "O113 0.96", "W154": "N159 1.76, N173 1.79, N184 2.02, O114 2.00, O128 2.38, O121 2.43", "N184": "C183 1.44, C185 1.44, W154 2.02"}, "bader_charges_e": {"O113": -1.47, "H134": 0.64, "W154": 2.61, "N184": -1.25}, "gap_eV": {"r²SCAN+rVV10": 3.56, "HSE06-D3(BJ)": 4.1}, "band_edges_from_the_vacuum_eV": {"r²SCAN+rVV10": {"highest_filled": -4.46, "lowest_empty": -0.9}, "HSE06-D3(BJ)": {"highest_filled": -5.02, "lowest_empty": -0.92}}, "dipole_e_Å": 0.49}, {"state": "the path's start", "is": "a minimum", "energy_eV": 0.03, "lengths_Å": {"H134–N184": 1.85, "O113–H134": 0.99, "W154–N184": 2.08}}, {"state": "the saddle", "is": "a saddle", "energy_eV": 0.09, "lengths_Å": {"H134–N184": 1.34, "O113–H134": 1.18, "W154–N184": 2.16}, "angles_deg": {"O113–H134–N184": 171, "W154–N184–H134": 108}, "imaginary_wavenumber_per_cm": 706, "stiff_vibrations_per_cm": [1523, 1548], "bonded_neighbours_Å": {"O113": "H134 1.18, Al109 1.81, Al99 1.98", "H134": "O113 1.18, N184 1.34", "W154": "N159 1.76, N173 1.78, N184 2.16, O114 1.98, O128 2.26, O121 2.34", "N184": "H134 1.34, C185 1.47, C183 1.47, W154 2.16"}, "bader_charges_e": {"O113": -1.51, "H134": 0.57, "W154": 2.61, "N184": -1.2}, "gap_eV": {"r²SCAN+rVV10": 4.12, "HSE06-D3(BJ)": 4.66}, "dipole_e_Å": 0.69}, {"state": "the path's end", "is": "a minimum", "energy_eV": -0.02, "lengths_Å": {"H134–N184": 1.08, "O113–H134": 1.57, "W154–N184": 2.21}, "stiff_vibrations_per_cm": [1467, 1587, 2422], "bonded_neighbours_Å": {"O113": "Al109 1.79, Al99 1.91", "H134": "N184 1.08", "W154": "N159 1.76, N173 1.78, N184 2.21, O114 1.95, O128 2.25, O121 2.33", "N184": "H134 1.08, C185 1.47, C183 1.48, W154 2.21"}, "bader_charges_e": {"O113": -1.55, "H134": 0.54, "W154": 2.62, "N184": -1.23}, "gap_eV": {"r²SCAN+rVV10": 3.94, "HSE06-D3(BJ)": 4.61}, "dipole_e_Å": 0.93}, {"state": "the surface after the step", "is": "a minimum", "bonded_neighbours_Å": {"O113": "H140 0.97, Al109 1.80, Al99 1.93", "W154": "N159 1.76, N173 1.79, O114 1.88, O121 1.97, O128 2.41"}, "bader_charges_e": {"O113": -1.5, "W154": 2.62}, "gap_eV": {"r²SCAN+rVV10": 2.56, "HSE06-D3(BJ)": 3.54}, "band_edges_from_the_vacuum_eV": {"r²SCAN+rVV10": {"highest_filled": -4.62, "lowest_empty": -2.05}, "HSE06-D3(BJ)": {"highest_filled": -5.2, "lowest_empty": -1.66}}, "dipole_e_Å": 0.48, "other_bonds_since_the_reactants": "O113–H140 formed, and O121–H140 parted"}, {"state": "the leaving gas", "is": "a molecule of C₂H₇N", "lengths_Å": {"H134–N184": 1.01}, "stiff_vibrations_per_cm": [1473, 3490], "bonded_neighbours_Å": {"H134": "N184 1.01", "N184": "H134 1.01, C185 1.45, C183 1.45"}, "bader_charges_e": {"H134": 0.39, "N184": -1.14}, "homo_lumo_gap_eV": {"r²SCAN+rVV10": 5.13, "HSE06-D3(BJ)": 5.61}}]}, "structures": {"about": "Positions in Å of the reacting groups and the atoms that hold them, with the vacuum along +z. The slab is periodic in its plane, so two bonded atoms may be printed a cell apart. The minima and saddles are r²SCAN+rVV10's.", "the path's start": "Al99 2.68 0.52 11.41; Al109 3.59 3.12 11.67; O113 2.35 2.11 12.57; O114 1.62 6.57 12.64; O121 0.72 4.29 12.62; O128 3.23 4.67 12.59; H134 2.44 2.35 13.53; W154 1.92 5.48 14.30; N159 0.53 5.86 15.29; N173 3.33 6.28 15.04; C183 3.52 3.20 15.57; N184 2.25 3.53 14.94; C185 1.17 2.82 15.60; H186 3.75 2.13 15.47; H187 4.33 3.78 15.10; H188 3.53 3.44 16.64; H189 1.38 1.74 15.63; H190 0.23 2.96 15.05; H191 1.01 3.15 16.64", "the saddle": "Al99 2.66 0.55 11.45; Al109 3.57 3.08 11.69; O113 2.35 2.12 12.60; O114 1.62 6.56 12.65; O121 0.73 4.27 12.59; O128 3.24 4.66 12.58; H134 2.35 2.63 13.67; W154 1.92 5.43 14.24; N159 0.53 5.75 15.26; N173 3.32 6.18 15.04; C183 3.51 3.08 15.50; N184 2.25 3.36 14.79; C185 1.15 2.69 15.50; H186 3.74 2.01 15.44; H187 4.32 3.66 15.05; H188 3.45 3.37 16.55; H189 1.36 1.62 15.58; H190 0.22 2.82 14.94; H191 1.01 3.10 16.51", "the path's end": "Al99 2.65 0.57 11.46; Al109 3.55 3.06 11.71; O113 2.32 2.09 12.57; O114 1.61 6.58 12.64; O121 0.76 4.26 12.61; O128 3.23 4.66 12.61; H134 2.36 2.84 13.95; W154 1.91 5.48 14.22; N159 0.51 5.79 15.25; N173 3.30 6.24 15.04; C183 3.55 3.17 15.58; N184 2.27 3.40 14.87; C185 1.17 2.73 15.59; H186 3.78 2.09 15.58; H187 4.34 3.73 15.08; H188 3.47 3.52 16.61; H189 1.42 1.68 15.75; H190 0.26 2.79 14.99; H191 1.01 3.22 16.56"}, "notes_on_the_results": {"doubts": ["By the surface after the step, O121–H140 parted too. The equation doesn't show that, and the energies include it.", "This path's product lies 0.8 eV above the lowest that was found in r²SCAN+rVV10, so the rise to it is this path's alone, and the step's may be far lower."]}, "run_times": ["search for the lowest product with the learned potential PET-MAD and D3(BJ), 2 runs (191 to 201 atoms): 825 to 1,537 s each on 16 vCPUs (AMD EPYC, Intel Xeon).", "first guesses at the step's saddles with the learned potential PET-MAD and D3(BJ), 2 runs (191 to 201 atoms): 1,254 to 1,465 s each on 16 vCPUs (AMD EPYC).", "relaxations with a learned potential, and not DFT, 2 runs (181 to 191 atoms): 33 to 63 s each on one shared H100.", "checks of the proposed structures with the learned potential PET-MAD and D3(BJ), 3 runs (191 to 201 atoms): 80 to 363 s each on 8 vCPUs (AMD EPYC, Intel Xeon).", "r²SCAN+rVV10 relaxation in VASP, with the learned potential PET-MAD choosing the steps, 11 runs (154 to 191 atoms): 484 to 3,674 s each on 32 vCPUs (AMD EPYC, Intel Xeon).", "r²SCAN+rVV10 single point in VASP, after a rough start in RPBE, 14 runs (154 to 191 atoms): 377 to 1,412 s each on 32 vCPUs (AMD EPYC, Intel Xeon).", "r²SCAN+rVV10 relaxation of a molecule in VASP, with the learned potential PET-MAD choosing the steps, 5 runs (10 to 47 atoms): 109 to 4,562 s each on 8 vCPUs (AMD EPYC).", "r²SCAN+rVV10 single point of a molecule in VASP, after a rough start in RPBE, 3 runs (10 to 47 atoms): 119 to 547 s each on 8 vCPUs (AMD EPYC).", "search for the step's paths with the learned potential PET-MAD and D3(BJ) (191 atoms): 7,606 s on 16 vCPUs (AMD EPYC).", "searches for saddles and their ends with a learned potential, and not DFT, 3 runs (191 atoms): 14 to 221 s each on one shared H100.", "turning groups about their bonds, with no energies: 4 s on 4 vCPUs (Intel Xeon).", "r²SCAN+rVV10 search for saddles and their ends in VASP, with the learned potential PET-MAD choosing the steps (191 atoms): 5,707 s on 32 vCPUs (AMD EPYC).", "rev-vdW-DF2 single point in VASP, after a rough start in RPBE, 5 runs (181 to 191 atoms): 1,013 to 1,407 s each on 16 vCPUs (AMD EPYC, Intel Xeon).", "RPBE single point in VASP, after a rough start in RPBE, 5 runs (181 to 191 atoms): 497 to 878 s each on 16 vCPUs (AMD EPYC, Intel Xeon).", "HSE06-D3(BJ) single point in VASP, after a rough start in RPBE, 5 runs (181 to 191 atoms): 3,584 to 13,260 s each on 32 vCPUs (AMD EPYC, Intel Xeon).", "rev-vdW-DF2 single point of a molecule in VASP, after a rough start in RPBE (10 atoms): 49 s on 8 vCPUs (AMD EPYC).", "RPBE single point of a molecule in VASP, after a rough start in RPBE (10 atoms): 40 s on 8 vCPUs (AMD EPYC).", "HSE06-D3(BJ) single point of a molecule in VASP, after a rough start in RPBE (10 atoms): 54 s on 8 vCPUs (Intel Xeon).", "r²SCAN+rVV10 force constants by finite differences in VASP, 4 runs (181 to 191 atoms): 8,644 to 12,966 s each on 32 vCPUs (AMD EPYC).", "r²SCAN+rVV10 force constants by finite differences in VASP (10 atoms): 903 s on 8 vCPUs (Intel Xeon)."]}